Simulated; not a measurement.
{"fragment": "CCCC(CF2)O", "formula": "C5OF2", "face": "θ-CuAl₂(101)", "about": "Part of a network of reactions for the thermal atomic layer deposition of CuAl2 on itself. The slab was cut from the crystal at rev-vdW-DF2's lattice (a = 6.044, c = 4.870 Å), and is 6.3 Å thick, with its lowest 42% of atoms held and Al and Cu outermost. In rev-vdW-DF2 its surface energy is 20% above that of the lowest face that was tried, (001), at chemical potentials midway between those of the film's equilibria with its two neighbouring solids. In rev-vdW-DF2's tests of this slab with Cl, CO and an adatom, a finer k-mesh than the energies' moved an energy of adsorption by up to 0.03 eV (2.5%), a wider cell (where the site was the same) by 0.01 eV (1.1%), and more held layers by 0.11 eV (10.4%), where the percentages are of those energies' mean size. By rev-vdW-DF2's static energies this ending would take up more Al even at the film's Al-poor limit, so a lone fragment here binds to a face that would probably be partly covered. The film is taken to be this form of the crystal, though it may grow in another, or be amorphous.", "method": "Plane-wave PAW DFT. rev-vdW-DF2 made the structures and vibrations, from starts that learned potentials proposed, and r²SCAN+rVV10, optB88-vdW and RPBE are single points on those structures. optB88-vdW is close kin to rev-vdW-DF2, so their agreement shows little, and RPBE has no dispersion, so it binds large fragments too weakly. A star marks what is adsorbed. Each fragment is alone in its cell on a clean face, where a film that grows is crowded and rough. Energies are electronic, with no zero-point energy unless they say so. The slab is Al48Cu24, with its lowest 30 atoms held, in a cell of 1.41 nm² by 22.5 Å, with a dipole correction. Its k-mesh is 2×2 shifted for structures and 3×3 shifted for energies, which are extrapolated from a Gaussian smearing of 0.2 eV. Each energy had a search for lower electronic states. rev-vdW-DF2's also tested for a magnet, and the other methods have spin only where it found one. Free molecules and solids were relaxed in rev-vdW-DF2 too, in cells and meshes of their own, and each method has one cutoff for them and the slab. Atoms count as bonded within 1.22 times the sum of their covalent radii plus 0.1 Å, and hollows of different stacking aren't told apart. Wavenumbers are with the slab held still, so by the reduced mass the stretch of a bond to one of its atoms is too low, by up to about half where that atom is much the lighter.", "search": "The learned potential PET-MAD relaxed 112 starts, which were made by docking it at random sites. It then tried 96 changes to the lowest. Another learned potential relaxed 144 more starts. DFT relaxed 6 of the proposed structures.", "known_errors": ["Against 9 binding energies of H, O and small molecules on Ru, Rh and Ir, derived from measurements, the mean absolute error was 0.33 eV (29% of the mean size) in rev-vdW-DF2, 0.49 (43%) in r²SCAN+rVV10, 0.33 (29%) in optB88-vdW and 0.29 (25%) in RPBE. In rev-vdW-DF2, all of them were too strong. RPBE's error is mostly that of NH₃ and two alkanes, which it binds too weakly or not at all. In rev-vdW-DF2, 7 differences between them of over 0.2 eV (0.61 on average) were 25% off, and 100% had the right sign. So rev-vdW-DF2 missed our pass mark (0.2 eV and 25%, with differences under 50% off and 85% right in sign). Trends between faces are barely tested. No measured case had a halogen, a precursor or a large ligand, or was on Mo or a compound.", "A random 75 early fragments were searched again, about three times as hard and from another seed. In rev-vdW-DF2 that found a state over 0.1 eV lower (3% of a mean formation energy) in 6 of them, by at most 0.8 eV. The larger ones among them had had about 50 to 65 starts on PET-MAD, where later ones have 112."], "first_starts_that_became_something_else_on_PET-MAD": {"CCCC(CF)O* + F*": 18, "CCCCCF* + F* + O*": 4, "CCCCCF2* + O*": 3, "cyclo[C(CC)C(O)CF]* + F*": 2, "others": 5}, "formation_energy_eV": {"reaction": "5 CH4(g) + H2O(g) + 2 HF(g) → CCCC(CF2)O* + 12 H2(g)", "rev-vdW-DF2": 9.29, "r²SCAN+rVV10": 10.07, "optB88-vdW": 9.05, "RPBE": 10.97, "range": "1.92 eV, 20% of their mean size (1.02 eV without RPBE)", "signs": "agree"}, "in_rev-vdW-DF2": {"bonded": "C to 2 Al and 1 Cu; C to 1 Al; C to 1 Al and 1 Cu; O to 1 Al", "bonds_to_the_slab_Å": {"C1–Al(s)": [1.96, 2.42], "C1–Cu(s)": [2.06], "C2–Al(s)": [2.19], "C3–Cu(s)": [2.04], "C3–Al(s)": [2.18], "O5–Al(s)": [1.76]}, "own_bonds_Å": {"C1–C2": 1.29, "C2–C3": 1.36, "C3–C4": 1.46, "C4–O5": 1.36, "C4–C6": 1.36, "C6–F7": 1.32, "C6–F8": 1.33}, "bader_charge_e": -2.51, "bader_charges_e": {"C1": -0.82, "C2": -0.45, "C3": -0.45, "C4": 0.67, "O5": -1.34, "C6": 1.14, "F7": -0.62, "F8": -0.63}, "work_function_eV": {"clean": 4.6, "with_it": 4.88}, "d_band_centre_of_the_bonded_atoms_when_clean_eV": -3.3, "largest_move_of_a_slab_atom_Å": 0.94, "poses_and_their_eV_above_it_on_the_structures_mesh": [["C to 3 Al; C to 1 Al and 1 Cu; O to 1 Al", -0.01], ["C to 2 Al and 1 Cu; C to 1 Al; C to 1 Al and 1 Cu; O to 1 Al", 0.0], ["C to 2 Al and 1 Cu; C to 1 Al and 1 Cu; C to 1 Al (×2); O to 1 Al", 0.02], ["C to 2 Al and 1 Cu; C to 1 Cu; C to 1 Al (×2); O to 1 Al", 0.21], ["C to 2 Al and 1 Cu; C to 1 Al (×2); C to 1 Al and 1 Cu; C to 1 Cu; O to 1 Al; F to 1 Al", 0.29]], "structure_Å": "C1 0.00 0.00 0.96; C2 1.14 0.49 1.34; C3 2.43 0.89 1.17; C4 3.56 0.53 2.03; O5 4.81 0.56 1.50; C6 3.42 0.13 3.31; F7 4.43 -0.20 4.10; F8 2.25 0.04 3.95; Al(s) 1.79 -0.10 -0.67; Cu(s) -0.26 -1.67 -0.22; Al(s) -1.52 0.78 -0.01; Cu(s) 2.77 2.30 -0.27; Al(s) 5.05 1.17 -0.13"}, "notes_on_the_results": {"doubts": ["It moves an atom of the slab by 0.94 Å, so it doesn't simply lie on the face as that was cut."]}, "run_times": ["a search for a fragment's poses with the learned potential PET-MAD (80 atoms): 987 s on 16 vCPUs (Intel Xeon).", "relaxations with a learned potential, and not DFT (80 atoms): 32 s on one shared H100.", "rev-vdW-DF2 relaxation of a slab, 7 runs (72 to 80 atoms): 53 to 245 s each on 16 vCPUs (AMD EPYC, Intel Xeon).", "rev-vdW-DF2 single point on a slab, with a search for lower electronic states, 4 runs (72 to 80 atoms): 18 to 464 s each on 16 vCPUs (AMD EPYC, Intel Xeon).", "r²SCAN+rVV10 single point on a slab, with a search for lower electronic states, 2 runs (72 to 80 atoms): 152 to 191 s each on 16 vCPUs (Intel Xeon).", "optB88-vdW single point on a slab, with a search for lower electronic states, 2 runs (72 to 80 atoms): 28 to 66 s each on 16 vCPUs (AMD EPYC, Intel Xeon).", "RPBE single point on a slab, with a search for lower electronic states, 2 runs (72 to 80 atoms): 21 to 45 s each on 16 vCPUs (AMD EPYC, Intel Xeon).", "rev-vdW-DF2 force constants of an adsorbate by finite differences in the DFT code, 2 runs (80 atoms): 277 to 593 s each on 16 vCPUs (AMD EPYC, Intel Xeon)."]}